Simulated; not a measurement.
{"formula": "Y2WO6", "space_group": "P2/c", "property": "spin–orbit splittings at the band edges", "method": {"name": "r²SCAN with spin–orbit coupling", "program": "dft", "known_error": "In our tests on 11 semiconductors with no atom heavier than tellurium, r²SCAN's split-off energies were typically 5% under the measured ones (in Carrier and Wei, arXiv:cond-mat/0403409), while its gaps are usually too narrow, and its spin splittings have had only one test against measurement (Sakano et al., arXiv:1205.3005)."}, "notes": ["The bands, and so the gap, were made self-consistent with spin–orbit coupling, with no atom moved.", "The crystal has an inversion, which with time reversal keeps every level twofold, so no band's spins are split.", "Coordinates of k are in the reciprocal axes of the conventional cell.", "The remaining notes are on the crystal's structure and ground state.", "In a wide-gap oxide of Ti, V, Nb, Ta, Mo or W, the gap in r²SCAN is typically 0 to 15% below the measured edge of absorption, by our tests."], "values": {"r²SCAN_gap_without_the_coupling_eV": 3.76, "r²SCAN_gap_with_the_coupling_eV": 3.71, "valence_top_at": "zone-boundary point k = (0.5, 0, 0)", "conduction_bottom_at": "near k = (0.54, 0, −0.29)", "valence_spin_splitting_meV": 0, "valence_spin_splitting_coefficient_α_eV_Å": 0, "conduction_spin_splitting_meV": 0, "conduction_spin_splitting_coefficient_α_eV_Å": 0}, "structure": {"cell": {"a": 7.621, "b": 5.339, "c": 11.363, "beta": 104.46}, "sites": [["Y", "2e", 0, 0.182, 0.25], ["Y", "2f", 0.5, 0.2374, 0.25], ["Y", "4g", 0.2984, 0.3113, 0.9222], ["W", "4g", 0.221, 0.2469, 0.613], ["O", "4g", 0.0095, 0.1419, 0.8883], ["O", "4g", 0.1346, 0.348, 0.4525], ["O", "4g", 0.2103, 0.4872, 0.2281], ["O", "4g", 0.2848, 0.037, 0.7711], ["O", "4g", 0.3516, 0.0208, 0.0702], ["O", "4g", 0.4369, 0.4627, 0.6036]], "relaxed_in": "r²SCAN", "starting_structure": "a calculated one from the Materials Project"}, "ground_state": {"method": "r²SCAN", "program": "dft", "energy_above_hull_meV_per_atom": 0, "magnetic_order": "none"}, "notes_on_the_results": {"notes": ["Without the coupling, neither edge is a threefold level that lies clear of the other bands, so no split-off energy is given."]}, "run_times": {"this_property": ["r²SCAN+SOC single point with band energies (36 atoms, 18 k-points, with a search for the band edges): 39 min on 16 vCPUs (Intel Xeon)."]}}